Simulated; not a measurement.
{"subject": "Diffusion of one Ru adatom on one layer of pseudomorphic Nb on Ta(110)", "series": ["Adatoms on one layer of pseudomorphic Nb on Ta(110), in which the adatom changes", "Ru adatoms on Ta(110), with a pseudomorphic cap beneath them, in which the cap changes"], "substrate": "The cell has Nb₁₆Ta₄₈ and one adatom, in 11.41 × 11.41 Å at 109°, and is 22.5 Å high. It was cut from the bcc crystal (a = 3.294 Å in r²SCAN+rVV10), with close-packed rows along x, and its lowest 32 atoms are held. The added element's arrangement is a chosen model, begun on the sites that continue the metal's own stacking, and wasn't compared with others, such as mixed, clustered or misfitted ones. The clean slab was relaxed in each semilocal method, also from one random shake, which found nothing lower by over 0.02 eV. No other reconstruction was tried, whatever the real face does.", "method": {"r²SCAN+rVV10": "Plane-wave PAW in the DFT code, with a cutoff of 450 eV (the middle of a smooth one), 3 × 3 k-points centred on Γ, Gaussian smearing of 0.15 eV extrapolated to zero, and a dipole correction. Sites and saddles were run without spin, unless a test of each found a lower magnetic state. Each site and saddle is converged to 0.03 eV/Å on DFT's own forces, and each saddle's DFT curvature along its path is negative or nearly zero, unless a doubt says otherwise. Forces had an SCF tolerance of 1e-6 eV an atom, which is looser than the default. Each energy had the default, and the program's search for lower electronic states.", "PBEsol": "Converged in the same way at its own lattice constant (-0.4%), with a cutoff of 420 eV. Its points began at r²SCAN+rVV10's, and it had no search of its own for other sites or paths.", "RPBE": "Converged in the same way at its own lattice constant (+1.4%), with a cutoff of 420 eV. Its points began at r²SCAN+rVV10's, and it had no search of its own for other sites or paths.", "search": "The learned potential PET-MAD-S v1.6.0 and then PET-OMAD-S v1.0.0, corrected to this case's 10 r²SCAN+rVV10 points, proposed the structures. From 6 unlike places it found 1 site and traced 2 paths between sites, and 2 exchanges with one surface atom, of which DFT followed the lowest if it came within about 0.6 eV of the hops. Every energy here is DFT's, but which sites a saddle joins, and the stability of each point in other directions, rest on that corrected potential. An exchange that DFT didn't follow can still end far below the adatom's lowest site.", "left_out": "The energies have no zero-point or thermal part, and no spin–orbit coupling. The cell is neutral, and the surface has no defects but those named."}, "known_errors": ["No measurement on a strained, capped, alloyed or partly covered metal was compared. Against 87 measured barriers on flat faces, mostly of metals, r²SCAN+rVV10's median error is 26% (0.08 eV), more often too high than too low, which misses our mark of 20%. Between cases that share an adatom or a substrate and differ by over 0.1 eV, it has the right order in 169 of 186 pairs, with a mean error of 47% of the mean difference. The measurements have errors too, and those of different laboratories sometimes differ severalfold. On the 67 that all three have, the median errors are 25% in r²SCAN+rVV10, 26% in PBEsol and 19% in RPBE.", "Against 26 measured adsorption energies of metal atoms, nearly all on metals, r²SCAN+rVV10's median error is 26% (0.53 eV; always guessing the measured median gives 15%), and it binds too strongly in 21. That misses our mark of 10%.", "A harder search from other starts, begun on another potential, was made for 24 random cases of this sort. It changed none of 31 barriers by over 0.03 eV, and 2 more had a value in only one of the searches. Rearranged structures are only met by chance, and it met one over 0.1 eV below the usual search's lowest in 1 of those cases. In one its lowest site was 1.6 eV (20%) higher.", "In 15 random cases on flat metals, two more layers with a finer k-mesh and more vacuum changed barriers by a mean of 0.01 eV (2% of their mean size) and at most 0.03 eV, and adsorption energies by a mean of 0.04 eV (1% or less of their mean size) and at most 0.14 eV. In 1 case the larger cell gave no barrier. In one more the two cells' lowest sites were unlike structures, 2.8 eV apart.", "In 11 random cases on flat metals, a wider cell changed barriers by a mean of 0.01 eV (3% of their mean size) and at most 0.07 eV, and adsorption energies by a mean of 0.04 eV (1% of their mean size) and at most 0.11 eV. In one more the two cells' lowest sites were unlike structures, 1.1 eV apart."], "meanings": "An adsorption energy is from the clean slab and the free atom, and is negative where the atom binds. A barrier for hopping is the highest saddle on the lowest route that was found from the adatom's lowest site to a copy of it, less that site's energy. A structure counts as rearranged, and not as a site, if an atom of the slab has left its place, or if the adatom lies over 2 Å below where it would touch the slab from above (by covalent radii).", "energies_eV": {"barrier for hopping, in the easiest direction": {"r²SCAN+rVV10": 0.51, "PBEsol": 0.53, "RPBE": 0.5}, "adsorption energy": {"r²SCAN+rVV10": -6.254, "PBEsol": -7.161, "RPBE": -5.853}}, "agreement_between_methods": ["The barrier for hopping spans 0.030 eV among these 3 methods, or 6% of their mean size.", "The adsorption energy spans 1.308 eV among these 3 methods, or 20% of their mean size.", "They agree on the sign of each energy that more than one of them gives."], "rates_per_second": {"about": "At 25, 100, 250 and 400 °C, for crossing one copy of that saddle from the site that its barrier counts from, by transition-state theory with no tunnelling or recrossing. Every method takes r²SCAN+rVV10's prefactors, which treat the adatom alone, on a held slab, as a quantum harmonic oscillator. The prefactors haven't been checked against measurements, and an error of 0.1 eV in a barrier changes a rate 49-fold at 25 °C and 5.6-fold at 400 °C.", "hopping, in the easiest direction": {"prefactor": "1.4e12, 1.4e12, 1.4e12, 1.4e12 (from vibrations of 1.3, 3.9 and 6.6 THz at the site, and 3.6 and 6.6 THz across the saddle)", "r²SCAN+rVV10": "3.5e3, 1.9e5, 1.8e7, 2.2e8", "PBEsol": "1.6e3, 1.0e5, 1.1e7, 1.6e8", "RPBE": "5.1e3, 2.6e5, 2.2e7, 2.6e8", "fastest_over_slowest": "3.2, 2.5, 1.9, 1.7"}}, "routes_in_r²SCAN+rVV10": {"barrier for hopping, in the easiest direction": "Routes of this height span the whole plane. On the corrected potential one of them has 1 move, of 2.9 Å, and advances by (-2.9, 0.0) Å."}, "sites_and_saddles_in_r²SCAN+rVV10": {"lowest site": {"place": "a long bridge (the lattice's own site)", "nearest_neighbours_A": "2 Nb at 2.38", "height_over_the_clean_slab's_outermost_atom_A": 1.69, "most_displaced_atom_of_the_slab": "Nb, by 0.09 Å", "adatom's_Bader_charge_e": -0.92, "adatom's_Hirshfeld_moment_muB": 0.0, "change_in_the_work_function_eV": -0.21, "atoms_around_the_adatom_A": "Ru 0.00 0.00 0.00; Nb 0.94 1.34 -1.72; Nb -0.95 -1.33 -1.72; Nb 1.92 -1.36 -1.61; Nb -1.93 1.36 -1.61; Ta 0.00 0.00 -3.98"}, "saddle of the hop": {"energy_over_the_lowest_site_eV": 0.51, "place": "a short bridge", "nearest_neighbours_A": "2 Nb at 2.34", "height_over_the_clean_slab's_outermost_atom_A": 1.74, "most_displaced_atom_of_the_slab": "Nb, by 0.16 Å", "adatom's_Bader_charge_e": -0.88, "adatom's_Hirshfeld_moment_muB": 0.0, "change_in_the_work_function_eV": -0.19, "adatom's_rough_share_of_the_motion_along_the_path": 0.91, "atoms_around_the_adatom_A": "Ru 0.00 0.00 0.00; Nb 0.56 -1.42 -1.77; Nb -0.56 1.43 -1.77; Nb -2.28 -1.27 -1.64; Nb 2.28 1.28 -1.64; Nb -3.43 1.40 -1.72; Nb 3.43 -1.39 -1.72"}}, "clean_surface": {"work_function_eV": {"r²SCAN+rVV10": 4.71, "PBEsol": 4.63, "RPBE": 4.38}, "top_layer's_d_band_centre_from_the_Fermi_level_eV": {"r²SCAN+rVV10": {"Nb": 0.98}}}, "free_atom": {"moment_muB": {"r²SCAN+rVV10": 4.0, "PBEsol": 4.0, "RPBE": 4.0}}, "run_times": ["r²SCAN+rVV10 relaxation of a bulk metal in the DFT code (1 atoms): 12 s on 8 vCPUs (AMD EPYC).", "r²SCAN+rVV10 relaxation of a clean slab (64 atoms): 770 s on 16 vCPUs (AMD EPYC).", "search for sites and paths on the learned potential PET-MAD-S v1.6.0 (65 atoms): 220 s on 8 vCPUs (Intel Xeon).", "r²SCAN+rVV10 single points that steer the search in the DFT code, 2 runs (65 atoms): 332 to 1,481 s each on 16 vCPUs (Intel Xeon).", "search for sites and paths on the learned potential PET-OMAD-S v1.0.0, corrected to the DFT points so far, 2 runs (65 atoms): 123 to 196 s each on 8 vCPUs (AMD EPYC, Intel Xeon).", "r²SCAN+rVV10 points that settle a minimum, and its search for lower states, in the DFT code (65 atoms): 3,021 s on 16 vCPUs (Intel Xeon).", "r²SCAN+rVV10 points that settle a saddle, and its search for lower states, in the DFT code (65 atoms): 1,013 s on 16 vCPUs (AMD EPYC).", "r²SCAN+rVV10 single point of a clean slab, with the search for lower states, in the DFT code (64 atoms): 1,047 s on 16 vCPUs (AMD EPYC).", "r²SCAN+rVV10 states of a free atom in the DFT code (1 atoms): 40 s on 8 vCPUs (AMD EPYC).", "r²SCAN+rVV10 single points for the adatom's vibrations in the DFT code, 2 runs (65 atoms): 424 to 1,145 s each on 16 vCPUs (AMD EPYC, Intel Xeon).", "PBEsol relaxation of a bulk metal in the DFT code (1 atoms): 8 s on 8 vCPUs (AMD EPYC).", "PBEsol relaxation of a clean slab, 2 runs (64 atoms): 32 to 356 s each on 16 vCPUs (AMD EPYC).", "PBEsol single point of a clean slab, with the search for lower states, in the DFT code (64 atoms): 649 s on 16 vCPUs (Intel Xeon 6975P-C).", "PBEsol states of a free atom in the DFT code (1 atoms): 14 s on 8 vCPUs (AMD EPYC).", "PBEsol points that settle a minimum, and its search for lower states, in the DFT code (65 atoms): 441 s on 16 vCPUs (AMD EPYC).", "PBEsol points that settle a saddle, and its search for lower states, in the DFT code (65 atoms): 636 s on 16 vCPUs (AMD EPYC).", "RPBE relaxation of a bulk metal in the DFT code (1 atoms): 9 s on 8 vCPUs (AMD EPYC).", "RPBE relaxation of a clean slab, 2 runs (64 atoms): 41 to 382 s each on 16 vCPUs (AMD EPYC).", "RPBE single point of a clean slab, with the search for lower states, in the DFT code (64 atoms): 707 s on 16 vCPUs (Intel Xeon 6975P-C).", "RPBE states of a free atom in the DFT code (1 atoms): 16 s on 8 vCPUs (AMD EPYC).", "RPBE points that settle a minimum, and its search for lower states, in the DFT code (65 atoms): 810 s on 16 vCPUs (AMD EPYC).", "RPBE points that settle a saddle, and its search for lower states, in the DFT code (65 atoms): 680 s on 16 vCPUs (Intel Xeon)."]}